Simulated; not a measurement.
{"formula": "SrTiO3", "space_group": "Pm-3m", "property": "a dopant's or impurity's charge states, levels and formation energy", "of": {"defect": "Ga on Sr's site"}, "series": ["Guests on Sr's site in SrTiO3 (Pm-3m)", "Ga on Sr's site in different crystals"], "results": {"r²SCAN": {"method": {"name": "r²SCAN supercell at one k-point, searched from several starting structures in PBEsol, corrected for its size, and set against HSE06's band edges, with the energies of the states that are stable or nearly so from a larger supercell of 130 atoms", "program": "VASP 6.6.1 for the supercells and the alignment of the band edges, and our DFT code for the host's permittivities, gap in HSE06 and competing phases, with our own scripts for the search, the relaxations and the size correction", "known_error": "As it's run here, 16 levels of single donors were 0.12 eV from measured ones on average, or 39% of their mean depth. It gave no value for 4 more, which may be the harder ones. The tests of the method as it's run here weren't blind: the calculation, and our rules for which values count, were refined after results on those cases had been seen, though nothing was fitted to them. With earlier builds and no larger supercell, a blind test missed our pass mark on 20 donors, whose depths were 0.15 eV from measured ones on average (75% of the mean depth). Formation energies were checked only for 8 interstitial 3d metals in Si, and were 0.43 eV (16%) from measured ones on average, and mostly too low.", "formation_energies": "They are VASP's, all lowered by 0.08 eV, which is our DFT code's difference from it on single points at a charge of +1, each with its own elements. That is because VASP's PAW files here are lighter. At a charge of −1 the shifted energy still lies about 0.14 eV below our DFT code's."}, "values": {"host_band_gap_in_HSE06_eV": 3.33, "stable_charges": [1, -1], "transition_levels": [{"charges": "+1/-1", "above_valence_band_eV": 2.87, "below_conduction_band_eV": 0.46}], "formation_energy_with_fermi_level_at_valence_band_top_eV": {"+1": -1.11, "0": 2.03, "-1": 4.63}, "formation_energy_with_fermi_level_in_mid_gap_eV": 0.55, "growth_for_these_energies": {"favours_the_defect": "most", "chemical_potentials_from_elements_at_0_K_eV": {"Ga": -0.17, "Sr": -3.89}, "in_equilibrium_with": ["solid GaO from our own calculations", "solid TiO₂ from the Materials Project"]}, "capture_of_a_carrier": {"charge_before": -1, "captures": "hole", "zero_phonon_line_eV": 2.6, "relaxation_energy_eV": 1.75, "mean_phonon_energy_meV": null, "huang_rhys_factor": null, "classical_barrier_to_nonradiative_capture_eV": 0.1, "emission_peak_if_radiative_eV": 0.85, "emission_width_at_300_K_eV": null}}, "bader_charges": {"method": "Bader's partition of r²SCAN's density in our DFT code, on VASP's structures and spins, in units of e. They are usually much smaller than formal charges.", "by_the_cell's_charge": {"+1": {"guest": 1.92, "atom_that_it_replaces": 1.63, "nearest_neighbours": [{"element": "O", "count": 5, "mean_charge": -1.33, "in_the_perfect_crystal": -1.32}]}, "−1": {"guest": 0.78, "atom_that_it_replaces": 1.63, "nearest_neighbours": [{"element": "O", "count": 11, "mean_charge": -1.31, "in_the_perfect_crystal": -1.32}]}}}, "second_code": {"method": "Our DFT code repeated the stable states in r²SCAN as single points on VASP's structures and spins, with its own PAW files and its own energies of the elements. It then searched each for a lower electronic state, with the spin free and the atoms held. The structures, the band edges, any change in a larger supercell and any hydrogen-like estimate are taken from the first calculation, so those aren't checked.", "levels_above_valence_band": {"(+1/−1)": {"VASP_eV": 2.87, "dft_eV": 2.94, "difference_as_percent_of_the_gap": 2.2}}, "formation_energy_from_the_elements_in_mid_gap": {"VASP_eV": 4.35, "dft_eV": 4.27, "difference_as_percent": -1.8}, "search_by_charge": {"+1": "It found no state more than 0.05 eV lower.", "−1": "It found no state more than 0.05 eV lower."}}}, "HSE06": {"method": {"name": "HSE06 supercell at one k-point, with the atoms relaxed from where r²SCAN left them after a search in PBEsol, and corrected for its size, with r²SCAN's changes of energy in a larger supercell of 130 atoms", "program": "Our DFT code, after the semilocal runs in VASP 6.6.1, with our own scripts for the search, the relaxations and the size correction", "known_error": "As it's run here, 19 levels of single donors were 0.10 eV from measured ones on average, or 32% of their mean depth. It gave no value for 1 more, which may be the harder ones. The tests of the method as it's run here weren't blind: the calculation, and our rules for which values count, were refined after results on those cases had been seen, though nothing was fitted to them. With an earlier build of VASP, no larger supercell and the atoms held, a blind test missed our pass mark on 20 donors, whose depths were 0.13 eV from measured ones on average (59% of the mean depth)."}, "values": {"host_band_gap_eV": 3.33, "stable_charges": [1, -1], "transition_levels": [{"charges": "+1/-1", "above_valence_band_eV": 2.95, "below_conduction_band_eV": 0.38}]}}, "DD-RSH-CAM": {"method": {"name": "DD-RSH-CAM supercell at one k-point, with the atoms relaxed from where r²SCAN left them after a search in PBEsol, and corrected for its size, with r²SCAN's changes of energy in a larger supercell of 130 atoms", "program": "Our DFT code, after the semilocal runs in VASP 6.6.1, with our own scripts for the search, the relaxations and the size correction", "known_error": "As it's run here, 20 levels of single donors were 0.15 eV from measured ones on average, or 50% of their mean depth, and mostly too deep. The tests of the method as it's run here weren't blind: the calculation, and our rules for which values count, were refined after results on those cases had been seen, though nothing was fitted to them. With an earlier build of VASP, no larger supercell and the atoms held, a blind test missed our pass mark on 17 donors, whose depths were 0.19 eV from measured ones on average (79% of the mean depth)."}, "values": {"host_band_gap_eV": 4.27, "stable_charges": [1, -1], "transition_levels": [{"charges": "+1/-1", "above_valence_band_eV": 3.53, "below_conduction_band_eV": 0.73}]}}}, "agreement": "The functionals r²SCAN, HSE06 and DD-RSH-CAM agree that this defect can turn positive (a donor level) or negative (an acceptor level), and that it is stable at a charge of +1 and −1. A level counts here however deep it is, and needn't dope the crystal. The one level that can be compared is (+1/−1): r²SCAN, HSE06 and DD-RSH-CAM put it 86%, 89% and 83% of the way up their gaps, and differ by 6% of the gap. These results aren't independent: the hybrids start from r²SCAN's structures and spins, or from each other's, and try no other charge, and r²SCAN takes HSE06's band edges.", "formation_energy_from_the_elements_in_mid_gap": {"about": "The guest comes from its element at 0 K, and any atom that it replaces returns to its own, so no compound limits their chemical potentials. The Fermi level is in the middle of HSE06's gap, and each method has its own lowest charge there. The elements have r²SCAN's structures and magnetic orders in each method, but for weak moments and moves worth under 0.05 eV, and any change that r²SCAN found in a larger supercell is added in each. Unless it's noted otherwise, the r²SCAN and rev-vdW-DF2 values are VASP's, shifted by our DFT code's difference from it on single points in r²SCAN. The HSE06 value comes from the same code and supercells as its levels, with no dispersion forces. The rev-vdW-DF2 value comes from single points in VASP on r²SCAN's structures and spins, at each charge within 0.5 eV of the lowest in r²SCAN. HSE06's and rev-vdW-DF2's formation energies haven't been checked against measurements.", "r²SCAN": {"program": "VASP, shifted towards our DFT code", "charge": 1, "energy_eV": 4.27}, "HSE06": {"program": "our DFT code", "charge": 1, "energy_eV": 3.92, "by_charge_with_fermi_level_at_valence_band_top_eV": {"+1": 2.25, "−1": 8.16}}, "rev-vdW-DF2": {"program": "VASP, shifted towards our DFT code", "charge": 1, "energy_eV": 4.29}, "agreement": {"on_the_sign": "they agree", "spread_eV": 0.37, "spread_as_percent_of_the_mean_size": 9}}, "explaining_quantities": {"about": "These are for the first supercell, and the charges that came out stable, except those whose energy is only an estimate. Each functional relaxes from the last one's structure, and stops once it's predicted to gain under 8 meV more (16 in r²SCAN, after its first step), so distances may be a few hundredths of an Å off its own minimum, or still the last one's. One k-point can split bonds that should be equal, by as much as 6% for a soft centre in a narrow gap, and so a splitting of that size doesn't show a real distortion. A guest's move off its site may be false too. Orbitals are Kohn–Sham ones at the supercell's one k-point, which misses the band edges, and count from that functional's own valence-band top with no correction for the cell's charge, so they aren't transition levels. The nearest atoms needn't all be bonded.", "host_band_edges_on_r²SCAN's_structure_with_the_mean_potentials_aligned": {"r²SCAN": {"valence_band_top_eV": 0.0, "conduction_band_bottom_eV": 2.24}, "HSE06": {"valence_band_top_eV": -0.7, "conduction_band_bottom_eV": 2.63}}, "r²SCAN": {"moments_and_shares": "within VASP's atomic spheres", "nearest_atoms_of_the_replaced_atom_Å": {"O": [2.76, 2.76, 2.76, 2.76, 2.76, 2.76, 2.76, 2.76, 2.76, 2.76, 2.76, 2.76]}, "by_charge": {"+1": {"nearest_atoms_Å": {"O": [1.96, 1.97, 1.97, 1.97, 1.98, 3.21, 3.24], "Ti": [2.74, 2.74, 3.5], "Sr": [3.32, 3.33]}, "guest_off_its_site_Å": 1.07, "largest_move_of_a_host_atom_Å": 0.49, "the_cell's_moment_μB": 0, "highest_filled_orbital": {"eV": -0.34, "percent_on_the_guest": 0}, "lowest_empty_orbital": {"eV": 2.68, "percent_on_the_guest": 0}}, "-1": {"no_atom_moved_in_this_functional": true, "nearest_atoms_Å": {"O": [2.51, 2.76, 2.78, 2.8, 2.81, 2.82, 2.83, 2.84, 2.86, 2.87, 2.9, 3.07]}, "guest_off_its_site_Å": 0.12, "largest_move_of_a_host_atom_Å": 0.2, "the_cell's_moment_μB": 0, "highest_filled_orbital": {"eV": 0.67, "percent_on_the_guest": 49}, "lowest_empty_orbital": {"eV": 2.61, "percent_on_the_guest": 0}}}}, "HSE06": {"moments_and_shares": "Hirshfeld's and Voronoi's, in our DFT code", "nearest_atoms_of_the_replaced_atom_Å": {"O": [2.76, 2.76, 2.76, 2.76, 2.76, 2.76, 2.76, 2.76, 2.76, 2.76, 2.76, 2.76]}, "by_charge": {"+1": {"nearest_atoms_Å": {"O": [1.94, 1.97, 1.97, 1.97, 1.98, 3.24, 3.26], "Ti": [2.74, 2.75, 3.48], "Sr": [3.32, 3.32]}, "guest_off_its_site_Å": 1.08, "largest_move_of_a_host_atom_Å": 0.52, "the_cell's_moment_μB": 0, "highest_filled_orbital": {"eV": -0.4, "percent_on_the_guest": 0}, "lowest_empty_orbital": {"eV": 3.96, "percent_on_the_guest": 0}}, "-1": {"nearest_atoms_Å": {"O": [2.66, 2.68, 2.69, 2.74, 2.79, 2.81, 2.86, 2.88, 2.91, 2.96, 2.97, 2.97]}, "guest_off_its_site_Å": 0.14, "largest_move_of_a_host_atom_Å": 0.14, "the_cell's_moment_μB": 0, "highest_filled_orbital": {"eV": 0.88, "percent_on_the_guest": 49}, "lowest_empty_orbital": {"eV": 3.88, "percent_on_the_guest": 0}}}}, "DD-RSH-CAM": {"moments_and_shares": "Hirshfeld's and Voronoi's, in our DFT code", "nearest_atoms_of_the_replaced_atom_Å": {"O": [2.76, 2.76, 2.76, 2.76, 2.76, 2.76, 2.76, 2.76, 2.76, 2.76, 2.76, 2.76]}, "by_charge": {"+1": {"nearest_atoms_Å": {"O": [1.92, 1.97, 1.98, 1.97, 1.98, 3.24, 3.26], "Ti": [2.74, 2.75, 3.47], "Sr": [3.32, 3.33]}, "guest_off_its_site_Å": 1.09, "largest_move_of_a_host_atom_Å": 0.5, "the_cell's_moment_μB": 0, "highest_filled_orbital": {"eV": -0.38, "percent_on_the_guest": 0}, "lowest_empty_orbital": {"eV": 4.9, "percent_on_the_guest": 0}}, "-1": {"nearest_atoms_Å": {"O": [2.67, 2.74, 2.75, 2.76, 2.79, 2.82, 2.84, 2.87, 2.9, 2.92, 2.91, 2.97]}, "guest_off_its_site_Å": 0.12, "largest_move_of_a_host_atom_Å": 0.1, "the_cell's_moment_μB": 0, "highest_filled_orbital": {"eV": 1.19, "percent_on_the_guest": 52}, "lowest_empty_orbital": {"eV": 4.71, "percent_on_the_guest": 0}}}}}, "structure": {"host": {"relaxed_in": "r²SCAN", "relaxed_by": "our DFT code", "cell": {"a": 3.907}, "sites": [["Sr", "1a", 0, 0, 0], ["Ti", "1b", 0.5, 0.5, 0.5], ["O", "3c", 0, 0.5, 0.5]], "starting_structure": "a measured one from the Crystallography Open Database"}, "defect_in_r²SCAN": {"supercell_vectors_Å": [[3.907, 7.813, 3.907], [3.907, 3.907, -7.813], [-3.907, 7.813, -3.907]], "the_16_nearest_atoms_from_the_guest_by_charge_Å": {"+1": [["O", -1.4, -1.38, 0.01], ["O", -1.01, 0.76, 1.51], ["O", 0.78, -1.02, -1.49], ["O", -1.04, 0.76, -1.5], ["O", 0.77, -1.05, 1.49], ["Ti", -1.3, -1.3, -2.03], ["Ti", -1.29, -1.28, 2.05], ["O", -1.11, 3.02, -0.01], ["O", 3.04, -1.1, 0.0], ["Sr", 0.73, -3.24, -0.01], ["Sr", -3.24, 0.74, 0.0], ["Ti", -1.19, 2.71, 1.86], ["Ti", 2.7, -1.19, 1.88], ["Ti", 2.72, -1.18, -1.89], ["Ti", -1.21, 2.7, -1.92], ["O", 2.76, 0.77, 2.11]], "-1": [["O", -0.02, 1.73, 1.82], ["O", 1.85, -0.1, -2.04], ["O", -2.09, 1.84, -0.07], ["O", 2.05, 1.91, -0.07], ["O", -0.02, -1.97, 2.0], ["O", -0.02, 2.01, -1.98], ["O", 2.11, -0.11, 1.88], ["O", -1.95, -2.07, -0.07], ["O", -1.91, -0.11, -2.13], ["O", 1.91, -2.15, -0.07], ["O", -2.14, -0.11, 1.95], ["O", -0.02, -2.22, -2.12], ["Ti", 1.94, 1.88, 1.88], ["Ti", -1.97, 1.86, 1.89], ["Ti", 1.93, 1.85, -2.02], ["Ti", -1.96, 1.87, -2.0]]}}}, "notes": {"on all the methods": ["The perfect crystal gains by a distortion that a defect or a carrier set off in another calculation, so it is probably unstable at 0 K. These numbers count from the undistorted form, and a state whose cell has taken up that distortion comes out too low.", "Charges from +1 to −1 were calculated, in a supercell of 60 atoms whose images lie 9.6 Å apart. There, at one mean-value k-point, away from Γ, VASP relaxed 39 defect structures with PBEsol, and then, with r²SCAN, the best at each charge that the defect held. A relaxation stops, often at its first step in the second functional, once it is predicted to gain under 4 meV more in the first or 8 meV in the second (16 after its first step), and that gain is counted. One that runs out of steps may have up to 50 meV left. The size correction (after Kumagai and Oba) uses a static permittivity taken as over 200. In our DFT code's perturbation theory with r²SCAN a polar vibration is imaginary, at 91i cm⁻¹, so the crystal has no static permittivity of its own, and that vibration is taken as real and very soft. Of the structures in PBEsol, 20 began from random distortions, at charges of +1, 0 and −1. Where PBEsol left other forms near the best there, the lowest few were relaxed in r²SCAN too. Last, three in PBEsol began from the best structure of a nearby charge. That stage, with its finds carried to nearby charges, lowered the first supercell's own state by 0.11 eV at +1 and 0.11 eV at 0. Since the first supercell's size can decide between close structures, one more of them, at a charge of −1, was relaxed in r²SCAN in a larger one too. No clearly lower state came of that.", "Only the nearest neighbours are listed, so longer bonds may be left out.", "Every value leaves out spin–orbit coupling, which in r²SCAN narrows the host's gap by 0.02 eV (1%).", "The host was relaxed with its symmetry kept. On a coarser k-mesh that both codes took, VASP's gap with the supercell's PAW files differs from our DFT code's in HSE06 by −0.077 eV (−2.3%), and in DD-RSH-CAM by −0.089 eV (−2.1%). The conduction-band bottom is set by our DFT code's gap, so depths below it from VASP's cells would change by as much against VASP's own.", "DD-RSH-CAM's share of exact exchange comes from the electronic permittivity in r²SCAN, and wasn't made self-consistent. Fitted to the screening in the random-phase approximation on r²SCAN's bands, its inverse range is 1.43 Å⁻¹.", "The search can still miss a lower structure. In 91 settled defects of a random sample, twelve further random starting structures at each charge that they held lowered the least energy at some Fermi level by over 0.1 eV in 11, in r²SCAN's first supercell. The median of those falls was 0.4 eV (17% of the gap), and the largest 1.9 eV. Counting unstable charges too, 27 of 424 states fell by over 0.1 eV. This record's values include no such further random structures.", "At a charge of +1 and 0, the stage with random starts replaced the search's earlier state, for a gain of under 0.5 eV. That earlier state didn't go on to any larger supercell or hybrid, where it could be the lower. ", "To scale any error here, 0.1 eV is 3% of this crystal's gap in HSE06. The tests and other runs of ours that the methods' notes cite mostly used earlier builds of the programs."], "on r²SCAN": ["Aligned by the mean electrostatic potential, HSE06's valence-band top lies 0.70 eV below r²SCAN's, and its conduction-band bottom 0.39 eV above r²SCAN's, whose gap is 2.24 eV with the supercell's settings. Unless it is said below, a deep level stays put while those edges move, so its depth changes by that edge's shift.", "With r²SCAN, VASP also relaxed the states that are stable or nearly so in a larger supercell, of 130 atoms whose images lie 12.4 Å apart, and corrected them likewise. That changed their energies by −0.11 eV at +1, −0.08 eV at 0 and −0.04 eV at −1. The results include those changes, while the structures and the relaxation that follows a capture are the first cell's. Any other charge takes the change of the nearest one that was repeated. Counting from the valence-band top, the first cell alone gave (+1/−1) at 2.83 eV. A still larger cell might move the formation energy by up to as much again, either way.", "The level (+1/−1) takes more than one electron at once (negative U), and there the charge 0 lies 0.27 eV higher.", "At a charge of +1, it has 5 O at 1.97 Å, where Sr had 12 O at 2.76 Å (of which 7 O are now 3.21 to 3.73 Å away), and lies 1.1 Å off the site. At a charge of −1, it has 11 O at 2.51 to 2.90 Å, where Sr had 12 O at 2.76 Å (of which 1 O is now 3.07 Å away).", "At a charge of −1 the defect can capture a hole from the valence-band top, which frees 2.60 eV. The atoms then move, by 6.8 amu^½ Å in mass-weighted distance, and give 1.75 eV to phonons, so the emission peaks at 0.85 eV. Of that relaxation, 0.36 eV is the correction for the cell's size, mostly for the ions' polarisation beyond it. The motion and its forces are only those within the cell. The two states' parabolas cross 0.10 eV up, which is the classical barrier to capture without light. Any error in HSE06's gap passes into these energies. This capture is at the level (0/−1), 2.60 eV above the valence-band top and 0.73 eV below the conduction-band bottom. That isn't among the levels above, since the state at a charge of 0 misses being stable by 0.27 eV where it comes nearest. In that state, with one unpaired electron and 59% of the atoms' spin on one Ga, it has 6 O at 1.98 to 2.88 Å, where Sr had 12 O at 2.76 Å (of which 6 O are now 3.08 to 3.56 Å away), and lies 0.8 Å off the site. With the atoms held, the captured hole's level lies near its band as the supercell's own run has that, which needn't be at the edge from which these energies count. So it may be mixed with that band's states, which would weaken the forces, and the phonons' energy, the Huang–Rhys factor and any emission's width aren't settled. The hole is taken from its band's edge, though by this method it first traps itself in this crystal, by perhaps 0.15 eV, which would lower the zero-phonon line by as much. In our tests of an earlier version of this method in GaN, emission peaks were 0.15 to 0.9 eV too low, or 4 to 26% of its gap.", "O₂ is taken as no richer than at 1000 K and 1 bar, and all else is at 0 K. With the Fermi level less than 1.11 eV above the valence-band top its energy is below zero, so it would form until it had pushed the Fermi level back.", "In such a compound of Ti, HSE06's gap may be too wide as well as too narrow, and the levels' depths err with it. The edges' error also passes into the formation energies of charged states, and of those with a shallow or localised carrier.", "The chemical potentials rest on energies at 0 K in r²SCAN, by our DFT code, of the elements, the host and any competing phases, each relaxed within its symmetry and searched for lower magnetic states in small cells. Those phases were picked from lists of known and predicted crystals by earlier calculations and learned potentials' estimates, so one may have been missed. Unmeasured cells that seem to be only the host with a little of the guest weren't counted.", "The formation energy depends only on the difference between the two chemical potentials, and other pairs may give the same.", "The potentials depend on a compound of which our lists have no measured structure. If it isn't really so stable, the defect would usually cost less."], "on HSE06": ["Our DFT code then relaxed the perfect cell and three of the defect's structures in HSE06, on the same lattice. The perfect cell's atoms hardly moved. The valence-band top is the perfect cell's highest level, moved by HSE06's step from its k-point to the true top, and the gap of 3.3 eV is HSE06's by our DFT code.", "At each structure's end our DFT code searched for a lower electronic state, with the net spin free. The atoms were held in that search, so it can miss a state that is lower only once they have moved. For the states that count it found none more than 0.03 eV lower.", "With r²SCAN, VASP also relaxed the states that are stable or nearly so in a larger supercell, of 130 atoms whose images lie 12.4 Å apart, and corrected them likewise. That changed their energies by −0.11 eV at +1, −0.08 eV at 0 and −0.04 eV at −1. HSE06 wasn't run in that cell, and its energies at those charges are given the same changes. Any other charge takes the change of the nearest one that was repeated.", "As the Fermi level rises through the gap, the defect's charge goes from +1 to −1. (+1/−1) lies 2.95 eV above the valence-band top and 0.38 eV below the conduction-band bottom. It takes more than one electron at once (negative U), and there the charge 0 lies 0.30 eV higher.", "Counting from the valence-band top, the study from r²SCAN's energies, in the same gap, has (+1/−1) at 2.87 eV.", "At a charge of +1, it has 5 O at 1.94 to 1.98 Å, where Sr had 12 O at 2.76 Å (of which 7 O are now 3.24 to 3.81 Å away), and lies 1.1 Å off the site. At a charge of −1, it has 12 O at 2.66 to 2.97 Å, where Sr had 12 O at 2.76 Å.", "The defect's own relaxation in HSE06 gained 0.12 eV at +1, 0.11 eV at 0 and 0.11 eV at −1.", "The following capture's numbers are only for information, and aren't settled, since one of its two states isn't counted as stable. At a charge of −1 the defect can capture a hole from the valence-band top, which frees 2.65 eV. The atoms then move, by 6.8 amu^½ Å in mass-weighted distance, and give 2.07 eV to phonons, so the emission peaks at 0.59 eV. Of that relaxation, 0.38 eV is the correction for the cell's size, mostly for the ions' polarisation beyond it. The motion and its forces are only those within the cell. By the forces that set off that motion, the phonons' mean energy is 26 meV, and so the Huang–Rhys factor is 80. That makes the band 0.55 eV wide at half its height in the cold, and 0.80 eV at 300 K. The two states' parabolas cross 0.04 eV up, which is the classical barrier to capture without light. Any error in HSE06's gap passes into these energies. This capture is at the level (0/−1), 2.65 eV above the valence-band top and 0.68 eV below the conduction-band bottom. That isn't among the levels above, since the state at a charge of 0 misses being stable by 0.30 eV where it comes nearest. In that state, with one unpaired electron and 55% of the atoms' spin on one Ga, it has 6 O at 1.96 to 2.81 Å, where Sr had 12 O at 2.76 Å (of which 6 O are now 3.16 to 3.59 Å away), and lies 0.8 Å off the site.", "In such a compound of Ti, HSE06's gap may be too wide as well as too narrow, and the levels' depths err with it."], "on DD-RSH-CAM": ["Our DFT code then relaxed the perfect cell and three of the defect's structures in DD-RSH-CAM, on the same lattice. The perfect cell's atoms hardly moved. The valence-band top is the perfect cell's highest level, moved by DD-RSH-CAM's step from its k-point to the true top, and the gap of 4.3 eV is DD-RSH-CAM's by our DFT code. DD-RSH-CAM's share of exact exchange falls from 100% at short range to 18% at long range, which is the inverse of the crystal's electronic permittivity, and is half way between at 0.3 Å. Where a band edge is made of d levels whose shell isn't full, DD-RSH-CAM's gap can be far too wide: by 1 to 3 eV in the monoxides from MnO to NiO (Liu et al., 2020, J. Phys.: Condens. Matter 32, 015502). In our tests it is 0.7 eV too wide in TiO₂, whose shell is empty, and in LiCoO₂, whose cobalt has no moment, it is 6.5 eV where HSE06 gives 4.2.", "At each structure's end our DFT code searched for a lower electronic state, with the net spin free. The atoms were held in that search, so it can miss a state that is lower only once they have moved. For the states that count it found none more than 0.03 eV lower.", "With r²SCAN, VASP also relaxed the states that are stable or nearly so in a larger supercell, of 130 atoms whose images lie 12.4 Å apart, and corrected them likewise. That changed their energies by −0.11 eV at +1, −0.08 eV at 0 and −0.04 eV at −1. DD-RSH-CAM wasn't run in that cell, and its energies at those charges are given the same changes. Any other charge takes the change of the nearest one that was repeated.", "As the Fermi level rises through the gap, the defect's charge goes from +1 to −1. (+1/−1) lies 3.53 eV above the valence-band top and 0.73 eV below the conduction-band bottom. It takes more than one electron at once (negative U), and there the charge 0 lies 0.23 eV higher.", "Counting from the valence-band top, the study from r²SCAN's energies, in HSE06's gap of 3.3 eV, has (+1/−1) at 2.87 eV. That puts (+1/−1) 0.46 eV below HSE06's conduction-band bottom.", "At a charge of +1, it has 5 O at 1.92 to 1.98 Å, where Sr had 12 O at 2.76 Å (of which 7 O are now 3.24 to 3.84 Å away), and lies 1.1 Å off the site. At a charge of −1, it has 12 O at 2.67 to 2.97 Å, where Sr had 12 O at 2.76 Å.", "The defect's own relaxation in DD-RSH-CAM gained 0.14 eV at +1, 0.16 eV at 0 and 0.13 eV at −1.", "The following capture's numbers are only for information, and aren't settled, since one of its two states isn't counted as stable. At a charge of −1 the defect can capture a hole from the valence-band top, which frees 3.30 eV. The atoms then move, by 7.1 amu^½ Å in mass-weighted distance, and give 2.24 eV to phonons, so the emission peaks at 1.06 eV. Of that relaxation, 0.39 eV is the correction for the cell's size, mostly for the ions' polarisation beyond it. The motion and its forces are only those within the cell. By the forces that set off that motion, the phonons' mean energy is 27 meV, and so the Huang–Rhys factor is 83. That makes the band 0.58 eV wide at half its height in the cold, and 0.84 eV at 300 K. The two states' parabolas cross 0.12 eV up, which is the classical barrier to capture without light. Any error in DD-RSH-CAM's gap passes into these energies. This capture is at the level (0/−1), 3.30 eV above the valence-band top and 0.97 eV below the conduction-band bottom. That isn't among the levels above, since the state at a charge of 0 misses being stable by 0.23 eV where it comes nearest. In that state, with one unpaired electron and 56% of the atoms' spin on one Ga, it has 6 O at 1.96 to 2.83 Å, where Sr had 12 O at 2.76 Å (of which 6 O are now 3.17 to 3.61 Å away), and lies 0.9 Å off the site."]}, "run_times": ["HSE06 single point, with a search for lower states, in our DFT code, 2 runs (60 atoms): 207 to 461 s each on 8 vCPUs (AMD EPYC, Intel Xeon).", "HSE06 relaxation, with a search for lower states, in our DFT code, 6 runs (60 atoms): 83 to 1,460 s each on 8 vCPUs (AMD EPYC, Intel Xeon).", "HSE06 band edges of the host in our DFT code (5 atoms): 6 s on 16 vCPUs (AMD EPYC).", "DD-RSH-CAM single point, with a search for lower states, in our DFT code, 2 runs (60 atoms): 386 to 642 s each on 8 vCPUs (AMD EPYC, Intel Xeon).", "DD-RSH-CAM relaxation, with a search for lower states, in our DFT code, 6 runs (60 atoms): 120 to 2,268 s each on 8 vCPUs (AMD EPYC, Intel Xeon).", "DD-RSH-CAM band edges of the host in our DFT code (5 atoms): 7 s on 16 vCPUs (AMD EPYC).", "HSE06 single point of a reference in our DFT code, 2 runs (1 to 4 atoms): 17 to 37 s each on 8 vCPUs (AMD EPYC).", "r²SCAN single point, with a search for lower states, in our DFT code, 3 runs (60 atoms): 43 to 103 s each on 8 vCPUs (AMD EPYC, Intel Xeon).", "r²SCAN single point of a reference in our DFT code, 2 runs (1 to 4 atoms): 3 to 4 s each on 8 vCPUs (AMD EPYC)."]}